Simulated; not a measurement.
{"formula": "Pb3Bi2O8", "space_group": "C2/m", "property": "effective masses", "method": {"name": "r²SCAN without spin–orbit coupling or phonons, as the bare bands' conductivity masses, averaged over each edge's carriers at 300 K", "program": "The DFT code and BoltzTraP2 26.3.1", "known_error": "In our tests against HSE06 with spin–orbit coupling, r²SCAN's mean masses were 8% off for the electrons of 12 semiconductors and 13% off for the holes of nine, which were mostly too light."}, "notes": ["A carrier's mass is the harmonic mean over directions.", "The distance to the next band is the least at one k-point, among the states within 0.1 eV of the edge.", "Spin–orbit coupling on its heavy atoms can change the masses markedly.", "Coordinates of k are in the reciprocal axes of the conventional cell.", "The remaining notes are on the crystal's structure and ground state.", "The gap in r²SCAN is typically 20 to 30% too narrow, by our tests."], "values": {"electron_mass_mₑ": 0.67, "electron_masses_by_direction_mₑ": {"along b": 0.51, "at 13° from [10−1]": 0.57, "at 26° from [101]": 1.3}, "electron_density_of_states_mass_mₑ": 1.1, "effective_density_of_conduction_states_at_300_K_per_cm3": 2.8e+19, "conduction_bottom_at": "near k = (1.19, 0, −0.32)", "distance_to_the_next_conduction_band_eV": 0.84, "hole_mass_mₑ": 2.4, "hole_masses_by_direction_mₑ": {"along [10−1]": 1.7, "at 21° from the normal to the ab plane": 2.3, "along b": 5.1}, "hole_density_of_states_mass_mₑ": 5.3, "effective_density_of_valence_states_at_300_K_per_cm3": 3.1e+20, "valence_top_at": "zone-boundary point k = (0.5, 0.5, 0)", "distance_to_the_next_valence_band_eV": 0.15}, "structure": {"cell": {"a": 12.191, "b": 6.483, "c": 6.132, "beta": 113.36}, "sites": [["Pb", "2a", 0, 0, 0], ["Pb", "4h", 0, 0.2604, 0.5], ["Bi", "4i", 0.27, 0, 0.848], ["O", "4i", 0.1073, 0, 0.4503], ["O", "4i", 0.4117, 0, 0.6095], ["O", "8j", 0.1344, 0.2291, 0.8686]], "relaxed_in": "r²SCAN", "starting_structure": "a calculated one from the Alexandria database"}, "ground_state": {"method": "r²SCAN", "program": "dft", "energy_above_hull_meV_per_atom": 100, "magnetic_order": "none"}, "run_times": {"this_property": ["r²SCAN single point with band energies, 6 runs (13 atoms, 48 k-points): from 5 s (bands at 65 k-points) to 30 s (bands at 320 k-points) on 16 vCPUs (Intel Xeon), summing to 85 s.", "r²SCAN single point with band energies (13 atoms, 48 k-points, bands at 1 k-point): 6 s on 4 vCPUs (Intel Xeon).", "BoltzTraP2, band interpolation and Boltzmann transport (13 atoms, 3 bands, 631 irreducible k-points): 35 s on 4 vCPUs (AMD EPYC).", "Together these used 25 vCPU-minutes."]}}